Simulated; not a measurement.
{"formula": "MnP4O12", "space_group": "C2/c", "property": "Bader charges", "method": {"name": "r²SCAN+U (U = 1.7 eV on Mn), with Bader's analysis of the density", "program": "our DFT code", "known_error": "In our tests on over 100 crystals, our DFT code's and VASP's mean charges of an element differed by 0.01 e in the median, and by about 0.3 e at most, in perchlorates, where our DFT code's match a calculation with all the electrons."}, "notes": ["Sites are numbered by element in the order of the structure's list, and are given only where an element's atoms differ by 0.05 e or more.", "A Bader charge is not an oxidation state: in a salt it's usually smaller, and in an alloy it also counts how the atoms share the space.", "Our own script averages the atoms' charges, and gives any maximum of the density on a bond between two like atoms of a non-metal or metalloid to those atoms.", "The remaining notes are on the crystal's structure and ground state.", "In our tests on oxides, the gap in r²SCAN with a U missed measured ones by 0.5 eV on average, and was about as often too wide as too narrow.", "r²SCAN+U can choose the wrong magnetic order, or give one to a crystal that really has none."], "caution": "The crystal's structure or ground state is in some doubt; see the notes after the results.", "values": {"mean_charges_e": {"Mn": 2.15, "P": 3.87, "O": -1.47}, "charges_of_unlike_sites_e": {"P1": 3.83, "P2": 3.9, "O1": -1.59, "O2": -1.59, "O3": -1.47, "O4": -1.44, "O5": -1.34, "O6": -1.4, "O7": -1.57}, "mean_basin_volumes_Å3": {"Mn": 6.5, "P": 2.9, "O": 15.8}}, "structure": {"cell": {"a": 9.306, "b": 13.286, "c": 7.381, "beta": 112.54}, "sites": [["Mn", "4e", 0, 0.1332, 0.25], ["P", "8f", 0.0515, 0.3357, 0.0932], ["P", "8f", 0.1358, 0.0807, 0.6967], ["O", "4e", 0, 0.3931, 0.25], ["O", "4e", 0, 0.8715, 0.25], ["O", "8f", -0.0611, 0.3455, 0.8945], ["O", "8f", 0.1171, 0.0319, 0.1831], ["O", "8f", 0.1116, 0.2311, 0.1844], ["O", "8f", 0.1439, 0.1302, 0.5172], ["O", "8f", 0.2135, 0.3922, 0.1232]], "relaxed_in": "r²SCAN+U (U = 1.7 eV on Mn)", "starting_structure": "a calculated one from the Materials Project"}, "ground_state": {"method": "r²SCAN+U", "program": "our DFT code", "energy_above_hull_meV_per_atom": 46, "magnetic_order": "antiferromagnetic"}, "notes_on_the_results": {"notes": ["The remaining notes are on the crystal's structure and ground state.", "The crystal's relaxation moved far from the starting structure.", "Another structure of this formula, one from the Materials Project in space group Pbcn, lies 14 meV per atom below the crystal."]}, "run_times": {"this_property": ["Our DFT code, r²SCAN+U single point with Bader charges (34 atoms, 96 k-points, spin-polarised): 2.0 min on 16 vCPUs (Intel Xeon)."]}}